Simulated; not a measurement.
{"formula": "Rb2NbSBr5", "space_group": "I4mm", "property": "orbital make-up of the electronic states", "method": {"name": "r²SCAN+rVV10, with Löwdin's projections of the states", "program": "our DFT code", "known_error": "In our tests on 61 crystals, our DFT code and VASP agreed within 0.05 eV on a centre and 1 point on a share nine times in ten, but another choice of orbitals often changes a share by 10 to 60% of itself, and typically moves a centre by 0.1 eV, or by 0.3 for an early metal's d and 0.7 for a metal's p."}, "notes": ["Our DFT code projects the states on free atoms' orbitals, made orthogonal by Löwdin's method, and our own script averages over energy, so counts and shares are approximate.", "A shell's centre is the mean energy of the middle 80% of its filled states, over all its element's atoms, and its marks are the means around their 10% and 90% points. Its count includes its share of the bonds, so a formally empty shell has one too.", "Energies are from the valence-band top, and states are counted down to −17 eV. A shell may have gaps between its marks, so its centre is a mean and needn't be a level. Weight in a distant band can pull a mark far out, and the centre too.", "The shares of the highest filled and the lowest empty state are means over any states that are degenerate with them. Those within 0.3 eV can differ, since a flatter band nearby can outweigh that state.", "The rest of the states lies in shells that aren't named, such as most elements' outer s, or in no orbital, as between the atoms. Most metals' empty p shells aren't projected on, so their neighbours' counts and shares take in part of that weight.", "These states are calculated without spin–orbit coupling, which would split Br 4p and Rb 4p.", "The remaining notes are on the crystal's structure and ground state.", "The gap of a halide in r²SCAN+rVV10 is typically 25 to 35% too narrow, by our tests."], "values": {"filled_shells": {"Rb 4p": {"electrons_per_atom": 6.0, "centre_eV": -9.68, "lower_mark_eV": -9.7, "upper_mark_eV": -9.6}, "Nb 4d": {"electrons_per_atom": 3.7, "centre_eV": null, "lower_mark_eV": null, "upper_mark_eV": -1.6}, "S 3p": {"electrons_per_atom": 4.4, "centre_eV": -1.7, "lower_mark_eV": -3.0, "upper_mark_eV": -0.5}, "Br 4p": {"electrons_per_atom": 5.4, "centre_eV": -1.86, "lower_mark_eV": -3.4, "upper_mark_eV": -0.4}}, "shares_within_0.3_eV_of_the_valence_band_top_percent": {"Br 4p": 88, "S 3p": 10, "Nb 4d": 1, "the rest": 1}, "shares_within_0.3_eV_of_the_conduction_band_bottom_percent": {"Nb 4d": 74, "Br 4p": 21, "the rest": 5}, "shares_of_the_highest_filled_state_percent": {"Br 4p": 90, "S 3p": 9, "Nb 4d": 1}, "shares_of_the_lowest_empty_state_percent": {"Nb 4d": 79, "Br 4p": 15, "the rest": 7}}, "structure": {"cell": {"a": 7.296, "c": 10.536}, "sites": [["Rb", "4b", 0, 0.5, 0], ["Nb", "2a", 0, 0, 0.2231], ["S", "2a", 0, 0, 0.0156], ["Br", "2a", 0, 0, 0.4885], ["Br", "8c", 0.2474, 0.2474, 0.2516]], "relaxed_in": "r²SCAN+rVV10", "starting_structure": "a calculated one from the Alexandria database"}, "ground_state": {"method": "r²SCAN+rVV10", "program": "our DFT code", "energy_above_hull_meV_per_atom": 0, "magnetic_order": "none"}, "notes_on_the_results": {"notes": ["Part of Nb 4d lies far down, among the s bands, which pull its lower mark down to −8.8 eV, and can pull its centre too, which comes out at −3.11 eV, so neither is given as a value.", "The highest energy at which Rb 4p holds most of the states is −9.62 eV, and the next band begins 5.35 eV above that."]}, "run_times": {"this_property": ["Our DFT code, r²SCAN+rVV10 single point with density of states (9 atoms, 5×5×5 k-mesh, 11×11×11 k-mesh for the density of states): 17 s on 16 vCPUs (AMD EPYC)."]}}